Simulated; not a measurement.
{"formula": "MnB4", "space_group": "P2_1/c", "property": "relaxed structure and ground state", "method": {"name": "revPBE", "program": "dft", "in_general": "The crystal is relaxed with density functional theory in a plane-wave PAW code, using revPBE, a GGA functional, with spin. DFT starts from a learned potential's guess (PET-MAD or PET-OMat) where that lies near the starting structure, and from the starting structure too where the guess goes far. A few collinear magnetic orders are tried wherever a moment survives, and the relaxation keeps the starting symmetry unless such an order lowers it. All this is at 0 K, for perfectly ordered crystals, without zero-point energy, spin–orbit coupling, a Hubbard U or long-range dispersion forces."}, "structure": {"cell": {"a": 5.46, "b": 5.372, "c": 5.493, "beta": 114.77}, "sites": [["Mn", "4e", 0.2293, 0.0004, 0.2228], ["B", "4e", 0.1358, 0.686, 0.3615], ["B", "4e", 0.1704, 0.131, 0.8249], ["B", "4e", 0.3375, 0.6309, 0.1575], ["B", "4e", 0.3703, 0.1804, 0.6255]], "relaxed_in": "revPBE", "starting_structure": "a calculated one from the Materials Project", "before_relaxation": {"space_group": "P2_1/c", "cell": {"a": 5.422, "b": 5.327, "c": 5.455, "beta": 114.82}, "sites": [["Mn", "4e", 0.2287, 0.0006, 0.2223], ["B", "4e", 0.1352, 0.6871, 0.362], ["B", "4e", 0.1707, 0.1299, 0.8244], ["B", "4e", 0.3367, 0.6293, 0.1582], ["B", "4e", 0.3706, 0.1814, 0.6255]]}}, "values": {"volume_Å3_per_atom": 7.31, "density_g_per_cm3": 4.46, "formation_energy_eV_per_atom": -0.279, "band_gap_eV": 0.0, "magnetic_order": "none"}, "notes_on_the_results": {"notes": ["Relaxed MnB₄: space group P2_1/c, 20 atoms in the primitive cell, 7.31 Å³ per atom, 4.46 g/cm³", "Neighbours: Mn has 12 B at 2.00 to 2.32 Å and 1 Mn at 2.67 Å. B1 has 4 B at 1.73 to 1.89 Å and 3 Mn (1 at 2.00, 1 at 2.09 and 1 at 2.10 Å). B2 has 5 B (4 at 1.73 to 1.86 and 1 at 2.09 Å) and 3 Mn (1 at 2.12, 1 at 2.19 and 1 at 2.20 Å). B3 has 5 B at 1.70 to 2.09 Å and 3 Mn (1 at 2.14, 1 at 2.28 and 1 at 2.32 Å). B4 has 4 B at 1.70 to 1.86 Å and 3 Mn (1 at 2.04, 1 at 2.21 and 1 at 2.23 Å).", "DFT ends in this structure both from the starting structure and from a learned potential's guess.", "Formation energy: −0.279 eV per atom, from α-Mn (space group I-43m, taken as ferrimagnetic, unlike the real metal) and α-rhombohedral B (space group R-3m).", "Magnetism: no moments. No lower state came from starting with parallel or opposed spins.", "Band gap (revPBE): none, as the valence and conduction bands overlap, by at least 0.06 eV. The density of states at the Fermi level, averaged over about 0.1 eV, is 0.03 per eV per atom."]}, "run_times": {"this_calculation": ["revPBE single point, 5 runs (20 atoms): from 7 s (252 k-points, light settings) to 11 s (72 k-points, spin-polarised) on 4 vCPUs (AMD EPYC), summing to 43 s.", "revPBE single point, 17 runs: from 5 s to 32 s (both of those: 20 atoms, 192 k-points, spin-polarised, light settings) on 16 vCPUs, summing to 3.0 min.", "revPBE relaxation, 2 runs (20 atoms): 10 s (5×5×5 k-mesh, 5 steps) and 19 s (256 k-points, 10 steps) on 16 vCPUs (AMD EPYC).", "revPBE single point with band energies, 2 runs (20 atoms, 300 k-points): 20 s (bands at 415 k-points) and 76 s (bands at 1,479 k-points) on 16 vCPUs.", "revPBE single point with band energies (20 atoms, 300 k-points, bands at 20 k-points): 10 s on 4 vCPUs (AMD EPYC).", "Together these used 85 vCPU-minutes."]}}